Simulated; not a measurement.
{"material": "amorphous Si₅₈Ca₃₄Al₈ oxynitride with 32% N", "family": "silicate glasses and oxynitrides", "design": {"base": "Si", "second": "Al", "second_percent": 8, "third": "Ca", "third_percent": 34, "fourth": null, "fourth_percent": 0, "nitrogen": 32}, "nominal_atomic_percent": {"Al": 3.34, "Ca": 14.19, "N": 18.65, "O": 39.63, "Si": 24.2}, "method": "One cell of this glass, which learned potentials quenched from the melt and DFT then relaxed. One cell's values scatter about the glass's. Springs kept the hot anions from pairing. So fast a quench leaves more disorder than a real glass has, and the composition may really crystallise or unmix. VASP then calculated the cells in r²SCAN+rVV10 at one k-point, without spin. A cell counts as relaxed if no force is over 0.15 eV/Å. A learned potential proposes how the ions follow a strain or a field, and directions in which it slides are pinned. That can leave one cell's modulus a fifth too high. The moduli are Voigt's averages, an upper bound. Neighbours are counted within 1.32 times the cation's usual distance to its three nearest anions, and their means are over the cations. The mean bond length averages each kind of bond's median. The formation energy is from the elements' crystals and molecules, whose runs had their own cutoff and k-meshes, with no correction. The electrons' responses are plain r²SCAN's. The spectrum is of independent electrons on a finer mesh, with the empty bands raised by HSE06's shift. Tauc's line is fitted where α is 30,000 to 200,000 per cm, and no gap is given where it ends well below the cells' lowest transitions. The index is at 633 nm, from ε∞ in a finite field, with that spectrum's dispersion.", "check_against_measurements": {"summary": "Against measurements on dense films and bulk glasses of oxides and oxynitrides, this method's mean error, and its root-mean-square error in a change, were: density 1% low and 5% (45 cases); Young's modulus 18% low and 21% (29 cases); index 1% high and 3% (34 cases); dielectric constant κ 3% low and 37% (76 cases); Tauc gap 13% low and 23% (31 cases, and 1 with no value). Over amorphous materials of all sorts, they were 1% high and 2% for 50 bond lengths, and 1% high and 13% for 53 coordination numbers. No formation energy or thermal conductivity was compared.", "properties": {"density": {"bar": "met", "least_change_taken_as_resolved": "12%"}, "Young's modulus": {"bar": "missed, with an error in a change of 21% (23% among films), against a bar of 11% and 64% for predicting no change", "least_change_taken_as_resolved": "26%"}, "refractive index": {"bar": "missed, with an error in a change of 4.1% among films, against a bar of 3.5% and 19% for predicting no change", "least_change_taken_as_resolved": "7%"}, "dielectric constant κ": {"bar": "missed, with an error in a change of 37% (45% among films), against a bar of 15% and 90% for predicting no change", "least_change_taken_as_resolved": "45%"}, "Tauc gap": {"bar": "missed, with an error in a change of 23%, against a bar of 9% and 39% for predicting no change", "least_change_taken_as_resolved": "26%"}, "mean bond length": {"bar": "missed, with an error in a change of 2.7% among films, against a bar of 2% and 22% for predicting no change", "least_change_taken_as_resolved": "4%"}, "mean coordination number": {"bar": "missed, with an error in a change of 13% (15% among films), against a bar of 10% and 69% for predicting no change", "least_change_taken_as_resolved": "17%"}}}, "atoms_in_the_cell": {"Al": 3, "Ca": 14, "N": 19, "O": 40, "Si": 25}, "density_g_per_cm3": 2.928, "youngs_modulus_gpa": 111.818, "mean_coordination": 4.643, "mean_bond_length_angstrom": 2.005, "formation_energy_ev_per_atom": -2.534, "bulk_modulus_gpa": 91.053, "shear_modulus_gpa": 43.162, "failures": [], "structure_from_the_learned_potential": {"cubic_cell_side_angstrom": 10.861, "positions_angstrom": {"Al": [[6.732, 6.687, 9.697], [8.404, 6.404, 4.366], [9.07, 5.083, 10.775]], "Ca": [[1.143, 10.231, 7.079], [9.126, 0.887, 5.514], [4.389, 4.773, 7.981], [3.611, 3.301, 4.324], [4.617, 9.688, 5.685], [1.207, 6.033, 1.993], [1.239, 5.278, 9.435], [9.82, 2.307, 8.512], [0.501, 9.741, 10.781], [5.598, 0.956, 1.993], [6.488, 4.657, 2.122], [7.497, 9.4, 3.268], [6.832, 2.447, 9.19], [2.157, 6.597, 5.703]], "N": [[2.777, 1.92, 2.636], [1.472, 3.267, 0.23], [8.317, 7.907, 5.494], [4.636, 2.256, 8.52], [0.205, 8.139, 2.371], [8.944, 3.288, 10.389], [7.628, 6.841, 8.07], [4.349, 8.304, 0.57], [9.155, 8.581, 0.439], [0.584, 0.991, 1.842], [9.035, 4.422, 7.022], [5.029, 1.358, 5.635], [9.681, 9.6, 7.275], [9.754, 10.347, 3.596], [9.797, 5.089, 4.363], [0.331, 8.408, 5.206], [0.986, 4.443, 6.279], [5.607, 7.585, 6.091], [7.081, 5.33, 5.151]], "O": [[7.512, 2.7, 5.534], [8.833, 1.241, 1.554], [4.306, 8.522, 8.756], [1.454, 3.041, 8.538], [4.899, 9.699, 3.092], [8.182, 10.41, 9.625], [5.344, 6.379, 3.665], [2.772, 10.16, 1.577], [0.31, 0.959, 9.641], [5.009, 6.144, 9.825], [2.655, 6.466, 8.04], [0.318, 1.684, 6.605], [4.333, 5.17, 5.78], [2.868, 2.583, 6.409], [3.182, 7.725, 2.818], [6.692, 2.606, 0.801], [6.49, 4.08, 7.606], [6.911, 10.116, 1.158], [9.859, 5.713, 9.286], [10.176, 6.594, 6.827], [8.185, 1.021, 7.644], [2.817, 8.628, 6.606], [3.483, 0.266, 7.645], [1.616, 10.255, 3.834], [2.799, 5.363, 3.564], [6.579, 8.47, 10.076], [1.66, 8.879, 8.959], [2.755, 1.062, 10.15], [8.671, 3.809, 2.181], [5.005, 10.709, 9.988], [0.551, 3.774, 2.616], [7.441, 5.717, 0.069], [8.374, 7.172, 2.768], [5.735, 2.873, 3.514], [10.043, 6.026, 1.067], [9.848, 2.189, 3.775], [2.436, 6.371, 0.05], [6.986, 9.473, 7.358], [7.07, 0.62, 4.058], [4.458, 5.733, 1.481]], "Si": [[5.568, 6.112, 5.31], [3.981, 0.835, 9.164], [7.104, 7.91, 6.756], [3.924, 6.284, 2.936], [2.028, 0.388, 2.599], [1.413, 2.589, 1.759], [9.838, 8.338, 6.147], [1.328, 2.915, 6.859], [2.821, 8.098, 8.151], [9.624, 7.544, 1.669], [9.038, 5.939, 7.925], [9.96, 0.861, 2.674], [8.321, 2.651, 0.925], [7.451, 4.145, 6.323], [1.453, 2.057, 9.949], [3.998, 6.639, 0.16], [5.022, 9.072, 10.08], [8.3, 10.289, 7.991], [3.865, 9.032, 2.059], [6.314, 1.893, 4.698], [9.916, 3.764, 3.286], [10.319, 4.97, 5.977], [0.221, 9.212, 3.711], [7.823, 9.44, 0.034], [4.159, 1.692, 6.967]]}}, "structure_relaxed_by_dft": {"cubic_cell_side_angstrom": 10.846, "positions_angstrom": {"Al": [[6.725, 6.678, 9.682], [8.387, 6.4, 4.36], [9.057, 5.077, 10.765]], "Ca": [[1.139, 10.218, 7.045], [9.109, 0.876, 5.505], [4.38, 4.761, 7.988], [3.618, 3.294, 4.328], [4.601, 9.678, 5.658], [1.207, 6.027, 2.006], [1.241, 5.263, 9.442], [9.803, 2.316, 8.49], [0.457, 9.743, 10.738], [5.577, 0.969, 1.997], [6.482, 4.661, 2.117], [7.482, 9.385, 3.263], [6.812, 2.433, 9.191], [2.171, 6.581, 5.696]], "N": [[2.794, 1.912, 2.63], [1.496, 3.264, 0.229], [8.305, 7.907, 5.484], [4.616, 2.255, 8.509], [0.205, 8.123, 2.377], [8.932, 3.283, 10.374], [7.619, 6.837, 8.055], [4.364, 8.29, 0.583], [9.137, 8.573, 0.447], [0.587, 0.988, 1.839], [9.033, 4.416, 7.01], [5.031, 1.361, 5.625], [9.67, 9.602, 7.261], [9.754, 10.331, 3.602], [9.789, 5.092, 4.348], [0.336, 8.388, 5.203], [0.995, 4.441, 6.253], [5.597, 7.586, 6.072], [7.074, 5.317, 5.148]], "O": [[7.515, 2.691, 5.529], [8.814, 1.236, 1.559], [4.286, 8.516, 8.756], [1.443, 3.036, 8.519], [4.887, 9.688, 3.109], [8.177, 10.411, 9.62], [5.338, 6.355, 3.663], [2.78, 10.145, 1.571], [0.291, 0.965, 9.623], [5.001, 6.144, 9.808], [2.645, 6.456, 8.035], [0.305, 1.686, 6.58], [4.331, 5.156, 5.789], [2.858, 2.569, 6.392], [3.171, 7.704, 2.815], [6.676, 2.6, 0.798], [6.489, 4.073, 7.609], [6.884, 10.101, 1.156], [9.847, 5.706, 9.279], [10.164, 6.592, 6.819], [8.168, 1.031, 7.635], [2.816, 8.613, 6.589], [3.477, 0.257, 7.622], [1.633, 10.237, 3.836], [2.793, 5.336, 3.566], [6.576, 8.464, 10.05], [1.641, 8.88, 8.934], [2.734, 1.037, 10.128], [8.659, 3.807, 2.172], [5.004, 10.702, 9.976], [0.557, 3.766, 2.611], [7.431, 5.714, 0.076], [8.357, 7.156, 2.758], [5.739, 2.877, 3.507], [10.042, 6.015, 1.065], [9.83, 2.188, 3.772], [2.428, 6.377, 0.058], [6.975, 9.468, 7.36], [7.066, 0.615, 4.049], [4.449, 5.711, 1.478]], "Si": [[5.565, 6.101, 5.313], [3.969, 0.832, 9.148], [7.09, 7.909, 6.745], [3.918, 6.261, 2.937], [2.033, 0.387, 2.595], [1.429, 2.585, 1.759], [9.825, 8.328, 6.141], [1.322, 2.915, 6.84], [2.809, 8.09, 8.139], [9.613, 7.532, 1.669], [9.026, 5.932, 7.919], [9.948, 0.858, 2.675], [8.308, 2.642, 0.923], [7.449, 4.137, 6.318], [1.447, 2.053, 9.933], [3.995, 6.63, 0.163], [5.019, 9.066, 10.072], [8.29, 10.284, 7.983], [3.862, 9.016, 2.066], [6.317, 1.894, 4.691], [9.905, 3.763, 3.279], [10.312, 4.968, 5.96], [0.232, 9.196, 3.712], [7.806, 9.429, 0.033], [4.155, 1.691, 6.956]]}}, "run_times": ["melt and quench on the learned potential PET-MAD-S 1.6 (with VASP's single points, to correct its pressure), 6 runs (98 to 103 atoms): 6,938 to 8,764 s each on 4 vCPUs (AMD EPYC).", "r²SCAN+rVV10 relaxation in VASP, 6 runs (98 to 103 atoms): 293 to 1,116 s each on 16 vCPUs (AMD EPYC).", "r²SCAN response to a field in VASP, 4 runs (98 to 103 atoms): 899 to 1,632 s each on 16 vCPUs (AMD EPYC, Intel Xeon).", "r²SCAN+rVV10 force constants in VASP, 4 runs (98 to 103 atoms): 409 to 888 s each on 16 vCPUs (AMD EPYC, Intel Xeon).", "r²SCAN+rVV10 elastic constants in VASP, 6 runs (98 to 103 atoms): 681 to 1,642 s each on 16 vCPUs (AMD EPYC, Intel Xeon).", "HSE06 levels in VASP, 4 runs (98 to 103 atoms): 113 to 228 s each on 16 vCPUs (AMD EPYC, Intel Xeon).", "r²SCAN optical spectrum in VASP, 4 runs (98 to 103 atoms): 574 to 938 s each on 16 vCPUs (AMD EPYC, Intel Xeon)."]}